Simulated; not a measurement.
{"formula": "ZrTe3O8", "space_group": "Ia-3", "property": "relaxed structure and ground state", "method": {"name": "BLYP", "program": "dft", "in_general": "The crystal is relaxed with density functional theory in a plane-wave PAW code, using BLYP, a GGA functional, with spin. DFT starts from a learned potential's guess (PET-MAD or PET-OMat) where that lies near the starting structure, and from the starting structure too where the guess goes far. A few collinear magnetic orders are tried wherever a moment survives, and the relaxation keeps the starting symmetry unless such an order lowers it. All this is at 0 K, for perfectly ordered crystals, without zero-point energy, spin–orbit coupling, a Hubbard U or long-range dispersion forces."}, "structure": {"cell": {"a": 11.859}, "sites": [["Zr", "8a", 0, 0, 0], ["Te", "24d", 0.1901, 0, 0.25], ["O", "16c", 0.1651, 0.1651, 0.1651], ["O", "48e", 0.061, 0.1422, 0.5886]], "relaxed_in": "BLYP", "starting_structure": "a measured one from the Crystallography Open Database", "before_relaxation": {"space_group": "Ia-3", "cell": {"a": 11.308}, "sites": [["Zr", "8a", 0, 0, 0], ["Te", "24d", 0.2064, 0, 0.25], ["O", "16c", 0.1707, 0.1707, 0.1707], ["O", "48e", 0.0621, 0.138, 0.6035]]}}, "values": {"volume_Å3_per_atom": 17.37, "density_g_per_cm3": 4.8, "formation_energy_eV_per_atom": -1.631, "band_gap_eV": 3.69, "least_direct_gap_eV": 3.69, "magnetic_order": "none"}, "measured": ["Measured at an unlisted temperature: a = 11.308 Å (Zeitschrift für Kristallographie - New Crystal Structures 218, 293, 2003; COD 8100418). The relaxed volume is 15.3% larger. In the measured cell, the relaxed fractional coordinates put every atom within 0.19 Å of its measured place."], "notes_on_the_results": {"notes": ["Relaxed ZrTe₃O₈: space group Ia-3, 48 atoms in the primitive cell, 17.37 Å³ per atom, 4.80 g/cm³", "Neighbours: Zr has 6 O at 2.11 Å [ZrO₆ octahedron]. Te has 4 O (2 at 1.90 and 2 at 2.22 Å, the nearest two 101° apart). O1 has 3 Te at 2.22 Å. O2 has 1 Te at 1.90 Å and 1 Zr at 2.11 Å (Te–O–Zr 136°).", "Formation energy: −1.631 eV per atom, from hcp Zr (space group P6_3/mmc), trigonal Te (space group P3_121) and O₂ molecules.", "Magnetism: no moments survive from a start with parallel spins.", "Band gap (BLYP): 3.69 eV, direct, at Γ."]}, "run_times": {"this_calculation": ["The learned potential PET-MAD, first guess at the structure, which DFT may not use (48 atoms): 19 s on 4 vCPUs (AMD EPYC).", "BLYP single point, 2 runs (48 atoms): 19 s (4×4×4 k-mesh) and 25 s (3×3×3 k-mesh, spin-polarised) on 4 vCPUs (AMD EPYC).", "BLYP relaxation (48 atoms, 3×3×3 k-mesh, 7 steps): 11 s on 16 vCPUs (AMD EPYC).", "BLYP single point with band energies (48 atoms, 3×3×3 k-mesh, bands at 8 k-points): 13 s on 16 vCPUs (Intel Xeon).", "BLYP single point with band energies (48 atoms, 3×3×3 k-mesh, bands at 2 k-points): 11 s on 4 vCPUs (AMD EPYC).", "Together these used 11 vCPU-minutes."]}}